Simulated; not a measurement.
{"property": "adsorption energy", "adsorbate": "SiMe3Cl", "adsorbate_name": "chlorotrimethylsilane", "adsorbate_formula": "C3H9ClSi", "surface": "bare monoclinic HfO₂(001)", "series": ["Adsorption of trimethylsilyl compounds, Me3SiX, on bare monoclinic HfO₂(001), changing the group X", "Adsorption of the methylchlorosilanes on bare monoclinic HfO₂(001), changing the number of Cl", "Adsorption of SiMe3Cl on bare HfO₂, changing its form and face", "Adsorption of SiMe3Cl on monoclinic HfO₂(001), changing how the surface is ended"], "definition": "The energy of the slab with one adsorbate, less those of the relaxed clean slab and the free adsorbate, so that a negative one means binding. It has no zero-point, thermal or spin–orbit term.", "method": "Plane-wave PAW DFT, with a dipole correction and Gaussian smearing of 0.01 eV, extrapolated to none. r²SCAN+rVV10 relaxed the slabs at a cutoff of 570 eV with the Γ point. rev-vdW-DF2, RPBE-D3, HSE06-D3 and ωB97M-V are self-consistent single points on those structures, at 510 eV (570 for ωB97M-V). D3 is the dftd3 library's, with zero damping for RPBE and Becke–Johnson damping for HSE06. The free adsorbate is in a box, at Γ, relaxed from a conformer that the learned potential OrbMol chose. The DFT code's cutoffs are the middle of a smooth edge, and its single points have its search for lower electronic states. The slab's runs have no spin, and that with the adsorbate was tested for a magnetic state.", "slab": "The slab was cut from the bulk crystal, with 4 trilayers, of which the lowest is held. Its back is bare and relaxed. Its cell has 64 O and 32 Hf, and one adsorbate on one side, which is 0.95 per nm².", "search": "The learned potential PET-MAD with D3 and another learned potential proposed poses from 240 starts and 48 further moves. DFT took a few steps in 12 trials, and went on to relax 5. The search was for the whole molecule, and didn't look for its reactions, whose products may lie much lower. Starts were put in contact, so a barrier may lie between the gas and a structure here.", "known_errors": "Against 25 measured energies of small molecules on bare MgO, TiO₂ and ZnO, r²SCAN+rVV10 passed our check. It missed them by 0.12 eV on average (20% of their mean), always binding too strongly, and changes between like cases by 0.08 eV (23%). The other methods' errors in the energies were 9% in rev-vdW-DF2, 17% in RPBE-D3, 24% in HSE06-D3 and 19% in ωB97M-V. None of those adsorbates had Cl or Si, so this case counts as unchecked. In 76 adsorptions of molecules on silicon and, less often, its oxide and nitride, mostly weak ones, the mean differences from our values corrected to CCSD(T) were 8% (0.05 eV) for r²SCAN+rVV10, 10% for rev-vdW-DF2, 12% for ωB97M-V, 15% for RPBE-D3 and 17% for HSE06-D3. In 70 random cases, two searches that were at least as thorough as this one differed by over 0.05 eV in five (by up to 1.2 eV, or about 50%), and in a sixth only one of them found a minimum with the molecule whole. So a lower structure is missed in a few per cent or more. In 25 cases, 1.3 to 2 times the area moved the energy by 0.02 eV on average (1%), and 0.19 at most. In 27 cases on nine crystalline faces, a slab half as thick again moved it by 0.01 eV on average (1%) and 0.08 at most, but on rutile TiO₂(110) the thickness moved it by up to 0.3 eV (12%).", "notes": ["The energies here count from a higher, metastable form."], "adsorption_energy_eV": {"r²SCAN+rVV10": -1.39, "rev-vdW-DF2": -1.12, "RPBE-D3": -0.99, "HSE06-D3": -1.56, "ωB97M-V": -1.38}, "agreement": "The 5 functionals agree on the sign. They span 0.57 eV, or 41% of r²SCAN+rVV10's value.", "lower_product_from_another_start": {"about": "So in r²SCAN+rVV10 the whole adsorbate is at best metastable. The barrier to this wasn't calculated and may be high, and other products may lie lower.", "binding": "It is split into C3H9Si (bonded to the surface's O) and Cl (bonded to the surface's Hf). Within the adsorbate 1 Si–Cl bond opened. Within the slab 1 Hf–O bond opened and 1 Hf–O bond formed.", "energy_from_the_same_zero_eV": {"r²SCAN+rVV10": -3.11, "rev-vdW-DF2": -2.61, "RPBE-D3": -2.37, "HSE06-D3": -3.29, "ωB97M-V": -3.21}}, "in_r²SCAN+rVV10": {"geometry": {"about": "A bond here is a distance within 0.4 Å of the sum of two covalent radii, or 0.3 Å with H.", "binding": "Its Cl is bonded to 1 Hf of the surface. Within the slab 1 Hf–O bond opened and 1 Hf–O bond formed.", "bonds_to_the_surface": {"adsorbate Cl (which had bonds to 1 Si) to surface Hf (which had bonds to 5 O)": {"ang": [2.62], "bond_index_ICOBI": [0.42]}}, "height_of_its_lowest_Cl_over_the_outermost_O_ang": 1.14, "its_most_changed_bonds_free_and_adsorbed_ang": {"Si–Cl": [[2.081, 2.19]], "Si–C": [[1.859, 1.839], [1.859, 1.845], [1.859, 1.851]]}, "largest_move_in_the_slab_but_for_H_ang": {"O": 1.89}, "shortest_distance_to_its_periodic_images_ang": 6.05}, "parts_of_the_energy_eV": {"straining_the_slab": 0.29, "straining_the_adsorbate": 0.14, "between_its_periodic_images_without_the_slab": 0.0, "joining_the_two_in_those_shapes": -1.82}, "rVV10's_term_within_the_whole_eV": -0.41, "bader_charges_e": {"net_on_the_adsorbate's_atoms": 0.06, "at_its_closest_bonds_before_and_after": {"adsorbate Cl (which had bonds to 1 Si)": [-0.81, -0.77], "surface Hf (which had bonds to 5 O)": [2.65, 2.59]}}, "dipole_of_the_free_adsorbate_debye": 2.26, "shift_of_the_vacuum_level_on_adsorption_eV": -1.26, "structure": {"about": "In Å, from the slab's nearest atom, with z along the outward normal.", "cell_ang": [[10.179, 0.0, 0.0], [0.0, 10.368, 0.0], [0.0, 0.0, 31.0]], "adsorbate": ["Si -2.89 -1.81 2.80", "C -4.36 -1.85 3.92", "H -4.11 -1.36 4.87", "H -5.19 -1.32 3.47", "H -4.67 -2.87 4.14", "C -2.43 -0.13 2.21", "H -2.15 0.48 3.07", "H -1.55 -0.19 1.55", "H -3.25 0.38 1.70", "C -1.45 -2.86 3.31", "H -0.76 -2.95 2.47", "H -0.93 -2.40 4.15", "H -1.77 -3.86 3.61", "Cl -3.62 -2.91 1.05"], "nearest_atoms_of_the_slab": ["O 0.00 0.00 0.00", "O -0.47 -2.79 -0.02", "Hf -4.21 -1.27 -0.91", "O -5.31 -0.05 0.07", "Hf -1.22 1.08 -1.10", "O -2.42 2.44 -0.27", "O -4.68 -2.98 -1.94", "O -5.17 -5.47 -0.01", "O -2.71 -0.23 -1.55", "O -2.59 -5.24 -1.48", "Hf -6.27 -4.13 -1.14", "Hf 0.99 -1.62 -0.81", "O 0.12 -5.73 -0.03"]}}, "orbital_levels_from_the_vacuum_eV": {"about": "A thin slab's edges differ from a thick crystal's, and may be those of either face. An empty level within 1.2 eV of the vacuum is left out.", "r²SCAN+rVV10": {"clean_slab_over_the_whole_zone": {"highest_filled": -7.39, "lowest_empty": -3.16}, "free_adsorbate": {"highest_filled": -7.3}, "with_the_adsorbate_on_the_mesh": {"highest_filled": -6.11, "lowest_empty": -1.89, "shares_of_those_on_the_adsorbate": [0.03, 0.0]}}, "HSE06": {"clean_slab_over_the_whole_zone": {"highest_filled": -8.09, "lowest_empty": -2.76}, "free_adsorbate": {"highest_filled": -7.95}, "with_the_adsorbate_on_the_mesh": {"highest_filled": -6.82, "lowest_empty": -1.51, "shares_of_those_on_the_adsorbate": [0.03, 0.0]}}}, "runs_below": "They are those on the slab with its adsorbate, and any that ran out of memory. The references' had like inputs, and are left out with their warnings. The first steps were stopped after six on purpose, which the DFT code can call a failure.", "run_times": ["relaxations with a learned potential, and not DFT (110 atoms): 36 s on one shared H100.", "search for poses with the learned potential PET-MAD-S 1.6.0 and D3 (110 atoms): 1,484 s on 16 vCPUs (AMD EPYC).", "r²SCAN+rVV10 first steps from several poses in the DFT code, 4 runs (110 atoms): 258 to 609 s each on 8 vCPUs (AMD EPYC).", "r²SCAN+rVV10 relaxation, 5 runs (110 atoms): 153 to 399 s each on 8 vCPUs (AMD EPYC).", "r²SCAN+rVV10 single point, 3 runs (110 atoms): 367 to 743 s each on 8 vCPUs (Intel Xeon).", "rev-vdW-DF2 and RPBE single points, 2 runs (110 atoms): 71 to 84 s each on 8 vCPUs (AMD EPYC).", "HSE06 single point, 2 runs (110 atoms): 18 to 20 s each on one H200.", "ωB97M-V single point, 2 runs (110 atoms): 39 to 40 s each on one H200."]}